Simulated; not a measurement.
{"material": "amorphous SiO₂", "defect": "Al in place of Si", "method": "These results are calculated by density functional theory, in the hybrid HSE06 unless a key names another functional. The film is modelled by 6 periodic cells, with no surface, which were chosen from 12 for a low energy, a wide gap and few dangling bonds. First the learned potential PET-MAD-S 1.6 quenched them from the melt at about 80 K/ps, with springs to keep hot anions from pairing. r²SCAN then aged each by keeping whichever of over 100 local disturbances lowered it, and r²SCAN+rVV10 relaxed it to zero stress. Plain r²SCAN then relaxed its atoms once more. Each site is a random Si atom of a cell. The film only relaxes about the defect, and isn't melted or annealed with it, so an impurity that was there during growth may be bonded otherwise. Our plane-wave PAW DFT code relaxed each charge at fixed volume and spin, first in r²SCAN (500 eV) from distorted starts and from the neighbouring charges' structures, and then in HSE06 (450 eV) from the best of those, at the k-point (¼, ¼, ¼), with Γ too for the band edges. Spin–orbit coupling and zero-point motion are left out. Charged cells have Kumagai and Oba's correction, and vertical levels that of Gake et al., both in our own code, with the film's dielectric constants from perturbation theory in r²SCAN, at Γ in one to three of its cells.", "known_error": "In our tests, mostly on vacancies, H and main-group guests in oxides and nitrides, a site's thermodynamic level in HSE06 moved by 0.05 eV in VASP at the same structures (root mean square), by 0.2 in a cell four times as large, and by 0.2 with 60% more starts, which moved a mean of six sites by 0.1. Most hardly moved, and a few by 1 eV or more. Those starts moved HSE06's vertical levels by 0.4 eV, and formation energies in both HSE06 and r²SCAN by 0.2, apart from two sites in Si₃N₄. Where we compared them, HSE06's gaps of such cells lay from about 1.5 eV under measured ones (SiO₂ and AlN) to about 1 over (Nb₂O₅), so whether a level near an edge is in a real film's gap isn't settled.", "check_against_measurements": "In HSE06, eleven vertical levels in amorphous oxides were 0.9 eV from measured absorption, photoemission and detrapping energies (root mean square), which misses our bar of 0.6, though an absorption also has the attraction that these leave out. The error in a change was 1.2 eV, against 2.1 for predicting none. HSE06's thermodynamic levels in two silicate glasses failed against redox potentials in melts: under 80% of pairs were in order, and changes were worse than predicting none. A melt compensates each charge and these cells don't, and the errors follow the defect's charge, by about 1 eV for each unit.", "warnings": ["Some of these results are doubtful; see the notes after them."], "definitions": "A level is the Fermi level at which two relaxed charges are equal in energy, whatever barrier lies between them. A vertical level keeps the atoms of its first charge, and has no attraction between electron and hole. Each method's edges are its own highest filled and lowest empty levels of the same cell with nothing added. They can be tail states, and they and the film's own traps can lie on the miscoordinated atoms that a fast quench leaves. U is the level at which a charge gains an electron less that at which it loses one. It is given only at sites where every carrier is on or beside the defect, and the spin on the Al changes in both steps with no bond between anions made or broken, so its mean needn't be the difference of the mean levels. A carrier counts as spread if under about half of it lies in a sphere of 15 atoms' volume. So small a cell can't hold a shallow, hydrogen-like state. A state with no unpaired electron is spin-restricted. Each method has its own state of each charge, which is the lowest that it found, except that one with a spread carrier has to be 0.7 eV lower to count, and one with a carrier trapped elsewhere 0.5 eV. Charges that weren't tried can be lower, as the film itself can trap further carriers. A bond is any contact within 0.45 Å of the covalent radii's sum that no third atom bridges at over 80°. Formation energies have the Fermi level at the method's own valence edge, and exchange atoms with fcc Al and Si. They leave out what the glass itself gained, where undoing the defect shows a gain. If the Al held all the change, its formal valence would be the charge plus 4. An atom's spin or share is that in its Voronoi cell.", "charges_tried": ["0", "−1"], "site": "1 of 6", "place_angstrom": [0.66, 2.57, 7.66], "bonds_of_the_Si_that_was_there_in_r2scan": "O at 1.60, O at 1.61, O at 1.62, O at 1.65 Å", "the_host_cells_atoms_by_number_of_bonds_in_r2scan": {"O": {"2": 72}, "Si": {"4": 36}}, "structure_before_relaxing_made_from_the_r2scan_host": {"lattice_angstrom": [[11.376, -0.183, 0.083], [-0.183, 11.779, 0.377], [0.083, 0.377, 11.96]], "positions_angstrom": {"O1": [1.97, 9.82, 11.91], "O2": [2.3, 9.64, 4.19], "O3": [10.48, 2.21, 10.49], "O4": [1.3, 4.61, 3.98], "O5": [5.87, 3.27, 6.01], "O6": [4.55, 8.43, 3.78], "O7": [4.61, 11.02, 4.01], "O8": [11.03, 9.3, 10.87], "O9": [1.16, 7.24, 3.78], "O10": [1.61, 10.75, 9.49], "O11": [3.93, 6.27, 11.7], "O12": [4.97, 10.13, 6.44], "O13": [10.45, 5.49, 7.13], "O14": [9.49, 6.19, 12.12], "O15": [6.29, 6.56, 4.25], "O16": [8.74, 8.62, 4.32], "O17": [3.85, 6.69, 9.14], "O18": [0.23, 9.35, 2.57], "O19": [5.28, 1.68, 1.22], "O20": [6.49, 10.69, 10.13], "O21": [9.2, 9.83, 6.56], "O22": [8.81, 4.47, 2.39], "O23": [4.32, 10.02, 8.95], "O24": [0.41, 2.1, 4.07], "O25": [6.4, 5.69, 6.76], "O26": [2.71, 11.08, 7.15], "O27": [5.01, 6.68, 1.91], "O28": [6.47, 3.86, 8.61], "O29": [10.86, 10.85, 0.69], "O30": [0.01, 9.15, 5.22], "O31": [6.12, 5.9, 10.27], "O32": [1.33, 6.48, 8.06], "O33": [1.57, 1.25, 7.79], "O34": [4.58, 4.18, 1.63], "O35": [8.68, 10.7, 11.4], "O36": [2.53, 0.57, 12.23], "O37": [7.26, 2.81, 3.79], "O38": [0.4, 1.68, 1.44], "O39": [8.39, 0.94, 9.36], "O40": [8.34, 3.88, 6.79], "O41": [9.13, 7.06, 2.36], "O42": [0.98, 3.34, 6.29], "O43": [11.14, 4.56, 11.08], "O44": [3.51, 9.99, 1.9], "O45": [5.22, 8.38, 10.73], "O46": [10.27, 3.97, 5.01], "O47": [10.62, 11.44, 3.35], "O48": [2.98, 8.46, 7.41], "O49": [6.85, 8.41, 2.46], "O50": [8.49, 4.7, 10.19], "O51": [8.59, 6.02, 5.35], "O52": [1.84, 8.19, 9.87], "O53": [10.85, 8.11, 7.69], "O54": [10.34, 6.46, 9.56], "O55": [6.0, 0.86, 5.24], "O56": [10.48, 1.89, 7.87], "O57": [2.49, 5.82, 1.98], "O58": [6.36, 3.37, 11.1], "O59": [7.77, 2.43, 1.17], "O60": [2.82, 2.29, 1.79], "O61": [9.56, 1.97, 2.91], "O62": [0.11, 10.85, 7.28], "O63": [9.08, 9.69, 2.03], "O64": [10.58, 11.65, 9.97], "O65": [0.95, 3.55, 8.92], "O66": [7.04, 0.82, 11.59], "O67": [11.23, 5.51, 2.11], "O68": [4.67, 2.54, 3.69], "O69": [4.29, 10.86, 11.42], "O70": [7.08, 10.49, 5.05], "O71": [1.66, 2.88, 11.32], "O72": [7.17, 8.11, 6.27], "Si73": [8.43, 8.43, 2.76], "Si74": [10.99, 1.27, 2.9], "Si75": [2.52, 7.44, 8.6], "Si76": [9.83, 5.47, 10.72], "Si77": [10.29, 10.69, 11.25], "Si78": [1.83, 1.63, 0.7], "Si79": [5.08, 9.95, 10.34], "Si80": [6.75, 4.14, 7.05], "Si81": [5.96, 2.37, 4.67], "Si82": [9.43, 4.84, 6.08], "Si83": [3.73, 9.78, 3.46], "Si84": [5.6, 11.08, 5.29], "Si85": [8.33, 2.94, 2.59], "Si86": [7.11, 6.62, 5.65], "Si87": [11.09, 6.58, 8.14], "Si88": [2.96, 10.51, 0.49], "Si89": [1.41, 11.43, 8.04], "Si90": [4.35, 2.66, 2.11], "Si91": [10.75, 9.39, 6.72], "Si92": [0.4, 3.38, 10.44], "Si93": [3.75, 9.9, 7.46], "Si94": [4.8, 6.82, 10.46], "Si95": [0.4, 3.55, 4.8], "Si96": [1.25, 9.54, 10.5], "Si97": [0.92, 8.83, 3.95], "Si98": [9.98, 1.26, 9.28], "Si99": [6.57, 1.88, 0.26], "Si100": [9.66, 5.68, 1.75], "Si101": [1.19, 5.85, 2.94], "Si102": [8.03, 9.31, 5.59], "Si103": [5.67, 7.51, 3.1], "Si104": [7.53, 11.69, 10.82], "Si105": [10.56, 10.31, 2.19], "Si106": [3.94, 5.63, 1.33], "Si107": [6.88, 4.48, 10.05], "Al108": [0.66, 2.57, 7.66]}}, "gap_in_hse06_ev": 7.56, "gap_in_r2scan_ev": 6.42, "levels": [{"charges": "0/−1", "above_valence_edge_in_hse06_ev": 1.76, "below_conduction_edge_in_hse06_ev": 5.8, "above_valence_edge_in_r2scan_ev": 1.03, "notes_on_hse06": ["Here the spin changes on the atoms beside the Al, and hardly on the Al itself."]}], "vertical_levels": [{"from_charge": "0", "to_charge": "−1", "above_valence_edge_in_hse06_ev": 3.69, "below_conduction_edge_in_hse06_ev": 3.87}, {"from_charge": "−1", "to_charge": "0", "above_valence_edge_in_hse06_ev": 0.63, "below_conduction_edge_in_hse06_ev": 6.93}], "states_in_hse06": [{"charge": "0", "unpaired_electrons": 1, "carriers": "on or beside the defect", "lowest_of_the_charges_tried_at_fermi_levels": "below 1.76 eV", "formation_energy_in_r2scan_ev": 2.68, "bonds_of_the_added_Al": "O at 1.68, O at 1.70, O at 1.76, O at 1.83 Å", "atoms_with_most_spin": [{"atom": "O56", "spin": 0.51, "from_the_added_atom_angstrom": 1.8, "bonds": "Si at 1.65, Al at 1.83 Å"}, {"atom": "O33", "spin": 0.47, "from_the_added_atom_angstrom": 1.8, "bonds": "Si at 1.63, Al at 1.76 Å"}], "unpaired_electrons_tried_in_either_method": [1], "starts": {"HSE06": 3, "r²SCAN": 9}, "largest_force_ev_per_angstrom": 0.009, "relaxed_positions_of_atoms_that_moved_over_0.15_angstrom": {"O3": [10.64, 2.16, 10.49], "O4": [1.27, 4.61, 3.72], "O23": [4.28, 10.16, 9.01], "O26": [2.65, 11.22, 7.24], "O33": [1.32, 1.21, 7.94], "O34": [4.42, 4.17, 1.53], "O41": [8.99, 7.11, 2.29], "O42": [1.18, 3.49, 6.12], "O43": [11.03, 4.49, 11.27], "O45": [5.32, 8.4, 10.62], "O48": [2.94, 8.6, 7.47], "O56": [10.6, 1.74, 7.86], "O57": [2.44, 5.95, 1.82], "O60": [2.84, 2.14, 1.83], "O65": [0.96, 3.81, 9.03], "O67": [11.19, 5.7, 2.0], "Si93": [3.71, 10.03, 7.53], "Si98": [10.1, 1.18, 9.34], "Si101": [1.16, 5.93, 2.8], "Al108": [0.79, 2.86, 7.63]}}, {"charge": "−1", "unpaired_electrons": 0, "lowest_of_the_charges_tried_at_fermi_levels": "above 1.76 eV", "formation_energy_in_r2scan_ev": 3.71, "correction_included_in_hse06_ev": 0.45, "bonds_of_the_added_Al": "O at 1.72, O at 1.72, O at 1.74, O at 1.77 Å", "unpaired_electrons_tried_in_either_method": [0], "starts": {"HSE06": 1, "r²SCAN": 7}, "largest_force_ev_per_angstrom": 0.038, "relaxed_positions_of_atoms_that_moved_over_0.15_angstrom": {"O4": [1.24, 4.61, 3.79], "O41": [8.97, 7.07, 2.32], "O42": [1.1, 3.47, 6.18], "O43": [11.04, 4.51, 11.24], "O65": [0.94, 3.74, 9.02], "O67": [11.19, 5.7, 2.04]}}], "notes_on_the_results": {"warnings": ["HSE06 often shares a hole between two O in silica, as at five of our six sites of Al there, where spin resonance finds it on one."]}}